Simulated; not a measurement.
{"series": "Rh(CH2CHCH2)(CO)2* → Rh(CH2CHCH)(CO)2* + H* on RhAl(110)", "what_changes": "the layer that covers the face", "about": "These values are gathered from the members' own records, and the series may have further members that aren't given here. A pair of members is compared in the methods that have both. The methods disagree on it if two put it in opposite orders, each by more than any stated margin, and it's otherwise too close to tell if one is within that margin. Signs are counted likewise. A percentage is null where the mean size is within the margin. Agreement between methods doesn't show that they're right.", "quantities": [{"quantity": "the top above the free molecule, in eV", "methods_and_checks": ["Plane-wave PAW DFT. rev-vdW-DF2 made the structures and vibrations, from starts that learned potentials proposed, and r²SCAN+rVV10, optB88-vdW and RPBE are single points on those structures. optB88-vdW is close kin to rev-vdW-DF2, so their agreement shows little. RPBE has no dispersion, so it binds large fragments too weakly, to the slab and to each other. A star marks what is adsorbed. Energies are electronic, with no zero-point energy unless they say so. PET-MAD ran with D3 dispersion. A covered cell keeps its whole layer, and no barrier to getting through that is counted. Against 15 barriers of small molecules on Ru, Rh, Ir and NiAl, derived from measurements (three are those of functionals that match molecular beams, one of them RPBE), the mean absolute error was 0.41 eV (46% of the mean size) in rev-vdW-DF2, 0.50 (55%) in r²SCAN+rVV10, 0.35 (39%) in optB88-vdW and 0.16 (18%) in RPBE. On average rev-vdW-DF2 put the 7 from the gas 0.56 eV (77%) too low, the 5 splittings on the surface 0.29 eV (31%) too low and the 3 recombinations 0.28 eV (22%) too high. In rev-vdW-DF2, 29 differences between them of over 0.2 eV (0.87 on average) were 58% off, and 86% had the right sign. So rev-vdW-DF2 missed our pass mark (0.2 eV and 25%, with differences under 50% off and 85% right in sign). RPBE met it. Trends between faces are barely tested. No measured case had a halogen, a precursor or a large ligand, or was on Mo or a silicide. That check is of clean faces. Among spectators only two values were checked, water's binding among O on Ru and CO's barrier to burning among O on Rh (with 0.44 of a layer, against the measured 0.5), and the mean absolute error was 0.18 eV (20% of the mean size) in rev-vdW-DF2, 0.33 (37%) in r²SCAN+rVV10, 0.18 (21%) in optB88-vdW and 0.27 (30%) in RPBE. These are too few for a pass."], "members": [{"member": "none", "rev-vdW-DF2": -1.87, "r²SCAN+rVV10": -2.23, "optB88-vdW": -1.7, "RPBE": -0.12}, {"member": "CH2CHCH2*, 2 in the cell, or 2.0 a nm²", "rev-vdW-DF2": -1.82, "r²SCAN+rVV10": -2.26, "optB88-vdW": -1.7, "RPBE": 0.34}, {"member": "CH3CH(CH2)CH3*, 2 in the cell, or 2.0 a nm² (CH3CH(CH2)CH3 is isobutyl, C4H9)", "note": "Its own record lists doubts.", "rev-vdW-DF2": -2.11, "r²SCAN+rVV10": -2.57, "optB88-vdW": -2.02, "RPBE": 0.12}, {"member": "C2H5*, 4 in the cell, or 4.0 a nm²", "note": "Its own record lists doubts. ", "rev-vdW-DF2": -0.85, "r²SCAN+rVV10": -1.31, "optB88-vdW": -0.66, "RPBE": 2.02}, {"member": "CH3*, 6 in the cell, or 5.9 a nm²", "note": "Its own record lists doubts. ", "rev-vdW-DF2": -0.35, "r²SCAN+rVV10": -0.62, "optB88-vdW": -0.34, "RPBE": 2.04}, {"member": "H*, 8 in the cell, or 7.9 a nm²", "rev-vdW-DF2": -0.47, "r²SCAN+rVV10": -0.76, "optB88-vdW": -0.42, "RPBE": 1.38}, {"member": "Al*, 16 in the cell, or 15.8 a nm²", "note": "Its own record lists doubts.", "rev-vdW-DF2": -0.19, "r²SCAN+rVV10": -0.22, "optB88-vdW": -0.28, "RPBE": 1.46}, {"member": "Rh*, 16 in the cell, or 15.8 a nm²", "note": "Its own record lists doubts.", "rev-vdW-DF2": -3.49, "r²SCAN+rVV10": -4.04, "optB88-vdW": -3.32, "RPBE": -1.45}], "agreement": {"margin": 0.05, "all methods but RPBE": {"on_each_member's_sign": {"agree": 8, "disagree": 0}, "on_each_pair's_order": {"agree": 27, "disagree": 0, "too_close_to_tell": 1}}, "all methods": {"on_each_member's_sign": {"agree": 2, "disagree": 6}, "on_each_pair's_order": {"agree": 22, "disagree": 4, "too_close_to_tell": 2}}, "r²SCAN+rVV10 against rev-vdW-DF2": {"on_each_member's_sign": {"agree": 8, "disagree": 0}, "on_each_pair's_order": {"agree": 27, "disagree": 0, "too_close_to_tell": 1}, "mean_difference": -0.357, "mean_absolute_difference_as_percent_of_the_mean_size": 25.7, "mean_absolute_difference_in_changes_between_members_as_percent_of_their_mean_size": 14.0}, "optB88-vdW against rev-vdW-DF2": {"on_each_member's_sign": {"agree": 8, "disagree": 0}, "on_each_pair's_order": {"agree": 27, "disagree": 0, "too_close_to_tell": 1}, "mean_difference": 0.0888, "mean_absolute_difference_as_percent_of_the_mean_size": 8.0, "mean_absolute_difference_in_changes_between_members_as_percent_of_their_mean_size": 8.5}, "RPBE against rev-vdW-DF2": {"on_each_member's_sign": {"agree": 2, "disagree": 6}, "on_each_pair's_order": {"agree": 22, "disagree": 4, "too_close_to_tell": 2}, "mean_difference": 2.12, "mean_absolute_difference_as_percent_of_the_mean_size": 151.9, "mean_absolute_difference_in_changes_between_members_as_percent_of_their_mean_size": 35.1}}}]}